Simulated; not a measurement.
{"formula": "Y2Rh2Cu", "space_group": "Immm", "property": "Bader charges", "method": {"name": "r²SCAN, with Bader's analysis of the density", "program": "our DFT code", "known_error": "In our tests on over 100 crystals, our DFT code's and VASP's mean charges of an element differed by 0.01 e in the median, and by about 0.3 e at most, in perchlorates, where our DFT code's match a calculation with all the electrons."}, "notes": ["A Bader charge is not an oxidation state: in a salt it's usually smaller, and in an alloy it also counts how the atoms share the space.", "Our own script averages the atoms' charges, and gives any maximum of the density on a bond between two like atoms of a non-metal or metalloid to those atoms.", "Electrons between the atoms, as in an electride, count as an atom's unless the density has a maximum there."], "values": {"mean_charges_e": {"Y": 1.63, "Rh": -1.44, "Cu": -0.38}, "mean_basin_volumes_Å3": {"Y": 15.4, "Rh": 24.1, "Cu": 17.1}}, "structure": {"cell": {"a": 4.126, "b": 5.787, "c": 8.065}, "sites": [["Y", "4i", 0, 0, 0.2954], ["Rh", "4g", 0, 0.2632, 0], ["Cu", "2b", 0, 0.5, 0.5]], "relaxed_in": "r²SCAN", "starting_structure": "a calculated one from the Alexandria database"}, "ground_state": {"method": "r²SCAN", "program": "our DFT code", "energy_above_hull_meV_per_atom": 27, "magnetic_order": "none"}, "run_times": {"this_property": ["Our DFT code, r²SCAN single point with Bader charges (5 atoms, 864 k-points): 14 s on 4 vCPUs (AMD EPYC)."]}}